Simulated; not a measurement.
{"formula": "CaCrCuAs2", "space_group": "I-4m2", "property": "magnetocrystalline anisotropy and orbital moments", "method": {"name": "r²SCAN with spin–orbit coupling, in the projected form, by second variation, summed by tetrahedra", "program": "dft", "known_error": "On 20 ferromagnetic metals in our tests, given their measured structures and orders, it had the measured easy direction for 16 and the anisotropy constant within a factor of two for 10, but another order can reverse its sign. r²SCAN has no unique form for spins that can tilt. On 60 random magnets with small cells, in the DFT code but with smearing, older PAW data and coarser k-meshes, the spin–orbit part in its multicollinear form, which we trust less, differed from the projected form's by a median of 21%, and had the other sign for 6. In the projected form, second variation came within 10% of self-consistent runs for 56 of the 58 of those that had both."}, "notes": ["These values belong to the calculated collinear order, which may well not be the real one, and another order would have others.", "The anisotropy field is 2K/M, the magnetic hardness is √(K/μ₀M²), and the bound on the energy product is for a coercivity as large as that field.", "The anisotropy is for 0 K, and includes the dipolar energy. We haven't tested the orbital moments against measurements.", "The remaining notes are on the crystal's structure and ground state.", "r²SCAN puts the magnetic metals Cr, Fe and Co too low in energy beside many of their compounds, so one that has been made can seem unstable, most of all where that element is among its competing phases.", "r²SCAN can give a metal moments that are too large, or that the real one lacks, and can choose the wrong order."], "caution": "The crystal's structure or ground state is in some doubt; see the notes after the results.", "structure": {"cell": {"a": 3.986, "c": 12.037}, "sites": [["Ca", "2a", 0, 0, 0], ["Cr", "2c", 0, 0.5, 0.25], ["Cu", "2d", 0, 0.5, 0.75], ["As", "4e", 0, 0, 0.3694]], "relaxed_in": "r²SCAN", "starting_structure": "a guess, made by putting other elements into a known structure and scaling its cell"}, "values": {"anisotropy_constant_MJ_per_m3": 0.1, "anisotropy_energy_meV_per_magnetic_atom": 0.061, "easy_axis": "c", "direction_is_clear_of_the_k_point_error": true, "anisotropy_field_T": 0.7, "magnetic_hardness_parameter": 0.98, "bound_on_the_energy_product_kJ_per_m3": 27, "spin_magnetisation_T": 0.37, "orbital_moments_μB": {"spins along c": {"Cr": -0.014, "Cu": 0.003, "As": 0.002}, "spins along a": {"Cr": -0.015, "Cu": 0.003, "As": 0.004}}}, "ground_state": {"method": "r²SCAN", "program": "dft", "energy_above_hull_meV_per_atom": 124, "magnetic_order": "ferromagnetic", "kind_of_order_is_decided_in_this_method": false}, "notes_on_the_results": {"notes": ["Spin–orbit coupling is added to the collinear state by second variation. In r²SCAN the spin moments within atomic spheres are Cr 3.01, Cu −0.04, As −0.14 μB.", "The easy axis is c. Spins at right angles to it, along a, cost 0.061 meV per magnetic atom more, so K = 0.102 MJ/m³.", "In meV per magnetic atom, the energy along a less that along c is made of +0.082 from spin–orbit coupling in second variation with smearing, +0.000 from removing the smearing and −0.021 from the dipolar fields between the atoms (without a sample's shape). Half the change in each element's spin–orbit energy is Ca +0.000, Cr +0.038, Cu −0.020, As +0.066. That splits what two elements cause together equally between them, and would add up to the first part if second order were exact.", "Orbital moments are means over a site's atoms, projected on orthogonalised (Löwdin) atomic orbitals, in second variation, and positive where parallel to the atom's spin.", "The dipolar part is summed over the spin density of the run without spin–orbit coupling. It leaves out each atom's field on itself, taking an atom to be all the points that lie nearest to it. With touching spheres as the atoms, it would be −0.018 meV per magnetic atom, in place of −0.021.", "In its projected form, r²SCAN sees the spin density only along the direction that is being tested, so a tilt of the spins away from that direction has no exchange field.", "The finest k-mesh has 4,096 points. The directions' energies are summed on it by tetrahedra, which have no smearing but converge more slowly with the k-mesh. The density, the spin and orbital moments and the elements' shares have a Gaussian smearing of 0.1 eV. The PAW data and the cutoff, of 528 eV, are the defaults of the DFT code.", "The remaining notes are on the crystal's structure and ground state.", "The magnetic order is undecided, since the lowest states are too close to rank with confidence."]}, "run_times": {"this_property": ["r²SCAN single point (5 atoms, 512 k-points, spin-polarised): 20 s on 4 vCPUs (Intel Xeon).", "NumPy and SciPy, dipolar sum over the spin density: 3 s on 4 vCPUs (Intel Xeon).", "r²SCAN single point with force-theorem magnetic anisotropy, continued from the converged state, 2 runs (5 atoms, 512 k-points, spin-polarised): 72 s and 3.4 min (4,096-point k-mesh for the non-self-consistent bands) on 4 vCPUs (Intel Xeon).", "Together these used 20 vCPU-minutes."]}}